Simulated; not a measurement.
{"formula": "La2YNi2", "space_group": "P4/mbm", "property": "optical response and colour of a metal", "method": {"name": "r²SCAN", "program": "dft", "known_error": "In our tests on 21 metals, its reflectance near 633 nm missed the measured one by 4 percentage points in the median, but by 19 to 28 in copper, TiN and AuAl₂, and in an earlier test by 38 in VN."}, "notes": ["The spectrum is that of independent particles, without local fields or spin–orbit coupling. The free electrons' damping isn't calculated, but taken as 0.1 eV. The transitions between bands are smeared by 0.1 eV, and their lifetimes, which would smooth peaks and dips, are left out.", "A reflectance is a flat surface's at normal incidence, and the colour is that of its mirror reflection in daylight. They and ε are means over polarisations. The film is free-standing and has that mean ε, and the sunlight is AM1.5G. The sphere is far smaller than the wavelength, and a value for a range is a mean over photon energy.", "r²SCAN misplaces the f levels of La, so the transitions from or to them are unreliable.", "The lowest plasmon is taken as the first energy at which ε₁ rises through zero with an ε₂ under 2, or under 5 if that zero is sharp. The strongest peak of energy loss can lie far higher. Over 8 eV ε₁ often grazes zero, so the plasmon can be many eV wide, and another zero could have counted. Its energy hasn't been tested against measurement."], "structure": {"cell": {"a": 7.769, "c": 3.974}, "sites": [["La", "4g", 0.1663, 0.6663, 0], ["Y", "2b", 0, 0, 0.5], ["Ni", "4h", 0.3786, 0.8786, 0.5]], "relaxed_in": "r²SCAN", "starting_structure": "a calculated one from the Alexandria database"}, "values": {"unscreened_plasma_energy_of_free_electrons_eV": 2.81, "least_unscreened_plasma_energy_over_polarisations_eV": 2.56, "polarisation_of_plasmon_and_onset": "along c", "lowest_plasmon_eV": 11.09, "interband_onset_eV": null, "reflectance_percent": {"450 nm": 60, "550 nm": 62, "633 nm": 64, "650 nm": 64}, "permittivity_at_633_nm": {"ε1": -8.3, "ε2": 25}, "interband_ε2": {"0.5 eV": 82, "0.75 eV": 59, "1 eV": 41, "1.25 eV": 37, "1.5 eV": 31, "2 eV": 23, "3 eV": 13, "5 eV": 4.4}, "plasmonic_quality_−ε1/ε2_at_633_nm": 0.34, "colour_CIELAB": {"L*": 83, "a*": 1, "b*": 2, "C*": 2}, "sunlight_absorbed_by_an_opaque_piece_percent": 36, "daylight_through_a_10_nm_film_percent": 21, "width_of_hyperbolic_range_eV": 0.0, "absorption_of_a_small_sphere_in_water_um2_per_um3": {"400 to 700 nm": 15, "700 to 1350 nm": 4.3}, "mean_interband_ε2_from_800_to_2500_nm": 47}, "ground_state": {"method": "r²SCAN", "program": "dft", "energy_above_hull_meV_per_atom": 96, "magnetic_order": "none"}, "notes_on_the_results": {"notes": ["The free electrons' plasma energy is 2.81 eV (2.6 across c and 3.2 along c). The plasmon is given for light polarised along c, where the crystal conducts best. With the transitions between bands, the lowest plasmon lies at 11.09 eV, where that polarisation's ε₁ rises through zero and ε₂, with the free electrons' part, is 0.79.", "For light polarised along c, the ε₂ of the transitions between bands is already over 1 at 0.3 eV, the lowest energy that is looked at, so no onset is given. A clear window, in which it stays under 1 just above the plasmon, is looked for only where the plasmon lies under 5 eV.", "At 633 nm, depending on the polarisation, it reflects 63% across c and 67% along c, a contrast of 4 points.", "The absorption of a small sphere of it in water has no strong, clear peak between 0.5 and 5 eV, but rises to 121 μm² per μm³ by 5 eV. The sphere's plasmon needs ε₁ near −3.5 and a small ε₂."]}, "run_times": {"this_property": ["r²SCAN single point with independent-particle optics (10 atoms, 252 k-points, 63-point k-mesh for the optics, 215 bands, k·p interpolation between the k-points): 2.1 min on 4 vCPUs (Intel Xeon)."]}}